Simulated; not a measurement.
{"formula": "NbBr3F6", "space_group": "P-1", "property": "band gap", "method": {"name": "HSE06, without phonons or spin–orbit coupling, but for the values that name the coupling", "program": "dft", "known_error": ""}, "notes": ["HSE06's band edges were sought on its k-mesh, at points where the ground state's bands lie at or near their edges, and where its own levels pointed to a narrower gap. So a place that symmetry doesn't fix is usually taken from those bands, and is only rough.", "Coordinates of k are in the reciprocal axes of the conventional cell."], "values": {"band_gap_eV": 2.96, "gap_type": "indirect", "valence_top_at": "zone-boundary point k = (0.5, 0.5, 0.5)", "conduction_bottom_at": "zone-boundary point k = (0.5, 0, 0.5)", "least_direct_gap_eV": 3.01, "least_direct_gap_at": "near k = (0.46, 0.2, 0.51)", "band_gap_with_spin_orbit_eV": 2.95}, "structure": {"cell": {"a": 5.392, "b": 7.736, "c": 10.036, "alpha": 82.18, "beta": 82.44, "gamma": 77.52}, "sites": [["Nb", "2i", 0.0616, 0.2295, 0.2003], ["Br", "2i", 0.3216, 0.1988, 0.7728], ["Br", "2i", 0.3478, 0.2288, 0.5391], ["Br", "2i", 0.4066, 0.631, 0.177], ["F", "2i", 0.034, -0.0006, 0.2854], ["F", "2i", 0.1226, 0.4607, 0.1182], ["F", "2i", 0.1444, 0.654, 0.6589], ["F", "2i", 0.2185, 0.7579, 0.8945], ["F", "2i", 0.2833, 0.1292, 0.0542], ["F", "2i", 0.3553, 0.2117, 0.2996]], "relaxed_in": "r²SCAN+rVV10", "starting_structure": "a guess, made by putting other elements into another crystal's structure, and relaxing or resizing it with learned potentials"}, "ground_state": {"method": "r²SCAN+rVV10", "program": "dft", "energy_above_hull_meV_per_atom": 9, "band_gap_eV": 1.93, "magnetic_order": "none"}, "notes_on_the_results": {"notes": ["The gap with spin–orbit coupling is HSE06's, less the 0.01 eV that the coupling takes from the gap in r²SCAN on this structure."]}, "run_times": {"this_property": ["HSE06 single point with band energies (20 atoms, 30 k-points, bands at 7 k-points): 30 s on 32 vCPUs (Intel Xeon).", "r²SCAN single point (20 atoms, 24 k-points): 13 s on 4 vCPUs (Intel Xeon).", "r²SCAN single point (20 atoms, 105 k-points): 20 s on 16 vCPUs (Intel Xeon).", "r²SCAN single point with band energies, 3 runs (20 atoms, 24 k-points): from 7 s (bands at 15 k-points) to 20 s (bands at 109 k-points) on 16 vCPUs (Intel Xeon), summing to 38 s.", "r²SCAN+SOC single point with band energies (20 atoms, 24 k-points, with a search for the band edges over many further k-points): 19 s on 16 vCPUs (Intel Xeon).", "Together these used 37 vCPU-minutes.", "Of these, the runs added for a study of the band edges with spin–orbit coupling (methods run: r²SCAN, r²SCAN+SOC) used 21 vCPU-minutes.", "A calculation may also rest on runs that weren't added for it."]}}